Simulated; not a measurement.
{"formula": "MgCo5Zn7", "space_group": "Imm2", "property": "magnetocrystalline anisotropy and orbital moments", "method": {"name": "r²SCAN with spin–orbit coupling, in the projected form, by second variation, summed by tetrahedra, without the spins' canting", "program": "dft", "known_error": "On 20 ferromagnetic metals in our tests, given their measured structures and orders, it had the measured easy direction for 16 and the anisotropy constant within a factor of two for 10, but another order can reverse its sign. r²SCAN has no unique form for spins that can tilt. On 60 random magnets with small cells, in the DFT code but with smearing, older PAW data and coarser k-meshes, the spin–orbit part in its multicollinear form, which we trust less, differed from the projected form's by a median of 21%, and had the other sign for 6."}, "notes": ["The anisotropy field is 2K/M, the magnetic hardness is √(K/μ₀M²), and the bound on the energy product is for a coercivity as large as that field.", "The anisotropy is for 0 K, and includes the dipolar energy. We haven't tested the orbital moments against measurements.", "An element's sites are numbered as they come in the structure.", "The remaining notes are on the crystal's structure and ground state.", "r²SCAN puts the magnetic metals Cr, Fe and Co too low in energy beside many of their compounds, so one that has been made can seem unstable, most of all where that element is among its competing phases.", "r²SCAN can give a metal moments that are too large, or that the real one lacks, and can choose the wrong order."], "structure": {"cell": {"a": 4.872, "b": 8.415, "c": 8.499}, "sites": [["Mg", "2a", 0, 0, 0], ["Co", "2b", 0, 0.5, 0.2898], ["Co", "8e", 0.2452, 0.2441, 0.7808], ["Zn", "2a", 0, 0, 0.3395], ["Zn", "2a", 0, 0, 0.6813], ["Zn", "2b", 0, 0.5, 0.7561], ["Zn", "4d", 0, 0.2944, 0.527], ["Zn", "4d", 0, 0.3371, 0.0317]], "relaxed_in": "r²SCAN", "starting_structure": "a calculated one from the Alexandria database"}, "values": {"anisotropy_constant_MJ_per_m3": 1.3, "anisotropy_energy_meV_per_magnetic_atom": 0.28, "easy_axis": "c", "hard_axis": "a", "direction_is_clear_of_the_k_point_error": true, "anisotropy_field_T": 6.8, "magnetic_hardness_parameter": 2.66, "bound_on_the_energy_product_kJ_per_m3": 46, "spin_magnetisation_T": 0.48, "orbital_moments_μB": {"spins along c": {"Co1": 0.091, "Co2": 0.087, "Zn1": -0.002, "Zn2": -0.003, "Zn5": 0.001}, "spins along b": {"Co1": 0.081, "Co2": 0.07, "Zn1": -0.001, "Zn2": -0.001, "Zn5": -0.002}}}, "ground_state": {"method": "r²SCAN", "program": "dft", "energy_above_hull_meV_per_atom": 45, "magnetic_order": "ferromagnetic"}, "notes_on_the_results": {"notes": ["Spin–orbit coupling is added to the collinear state by second variation. In r²SCAN the spin moments within atomic spheres are Co1 1.82, Co2 1.54, Zn1 −0.04, Zn3 −0.04, Zn5 −0.03 μB.", "The easiest direction is c. Spins along b cost 0.282 meV per magnetic atom more, and along a, the hardest, 0.300. The barrier between the first two is K = 1.30 MJ/m³, to within about 0.04 from the k-points and how they are summed.", "In meV per magnetic atom, the energy along b less that along c is made of +0.286 from spin–orbit coupling in second variation with smearing, +0.012 from removing the smearing and −0.016 from the dipolar fields between the atoms (without a sample's shape). Half the change in each element's spin–orbit energy is Mg +0.000, Co +0.296, Zn −0.018. That splits what two elements cause together equally between them, and would add up to the first part if second order were exact.", "Orbital moments are means over a site's atoms, projected on orthogonalised (Löwdin) atomic orbitals, in second variation, and positive where parallel to the atom's spin.", "The dipolar part is summed over the spin density of the run without spin–orbit coupling. It leaves out each atom's field on itself, taking an atom to be all the points that lie nearest to it.", "In its projected form, r²SCAN sees the spin density only along the direction that is being tested, so a tilt of the spins away from that direction has no exchange field. Symmetry lets the spins cant when they lie along some of these directions. The projected form leaves out the energy of that canting, which can exceed the whole anisotropy, and reverse its sign.", "The finest k-mesh has 2,880 points. The directions' energies are summed on it by tetrahedra, which have no smearing but converge more slowly with the k-mesh. The density, the spin and orbital moments and the elements' shares have a Gaussian smearing of 0.1 eV. The PAW data and the cutoff, of 561 eV, are the defaults of the DFT code."]}, "run_times": {"this_property": ["r²SCAN single point (13 atoms, 360 k-points, spin-polarised): 49 s on 8 vCPUs (Intel Xeon).", "NumPy and SciPy, dipolar sum over the spin density: 4 s on 8 vCPUs (Intel Xeon).", "r²SCAN single point with force-theorem magnetic anisotropy, continued from the converged state (13 atoms, 360 k-points, 2,880-point k-mesh for the non-self-consistent bands, spin-polarised): 7.3 min on 8 vCPUs (Intel Xeon).", "Together these used 66 vCPU-minutes."]}}